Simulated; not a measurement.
{"formula": "YNiSn", "space_group": "Pnma", "property": "relaxed structure and formation energy", "method": {"name": "r²SCAN", "program": "dft", "known_error": "On alloys and other crystals with few anions or none in our tests, it missed measured formation enthalpies by 0.05 eV per atom and volumes by 1.5% on average."}, "notes": ["A learned potential took the relaxation's first steps, and DFT finished it. No distortion of lower symmetry was looked for, except any that an order of spins or orbitals brings, so the crystal may be unstable against one.", "The values with spin–orbit coupling rest on a further run, with no atom moved. All the others leave it out.", "The hull is built from a list of measured and predicted phases of these elements, in the same method. Most of those were relaxed by a learned potential and then loosely by DFT, which in a few left the potential's cell as it was.", "In our tests the cohesive energies of 22 transition metals missed by 0.4 eV per atom on average, and a compound carries its elements' errors in proportion.", "The states at the Fermi level are averaged over about 0.1 eV.", "r²SCAN puts grey tin, the reference for Sn, about 0.1 eV per atom too far below white tin, the metal (against the real difference in Mehl et al., arXiv:2010.07168). So a metal's formation energy can be about 0.1 eV too high for each Sn atom, as our fit to measured intermetallics also finds, with a wide scatter. That changes its energy above the hull only where elemental Sn is a competing phase."], "caution": "Some of these results are doubtful; see the notes after them.", "structure": {"cell": {"a": 7.144, "b": 4.449, "c": 7.646}, "sites": [["Y", "4c", 0.0133, 0.25, 0.2031], ["Ni", "4c", 0.3022, 0.25, 0.9152], ["Sn", "4c", 0.1906, 0.25, 0.5872]], "relaxed_in": "r²SCAN", "before_relaxation": {"source": "a measured one from the Crystallography Open Database", "space_group": "Pnma", "cell": {"a": 7.126, "b": 4.439, "c": 7.674}, "sites": [["Y", "4c", 0.0106, 0.25, 0.2039], ["Ni", "4c", 0.3015, 0.25, 0.9157], ["Sn", "4c", 0.1932, 0.25, 0.5872]]}}, "values": {"formation_energy_eV_per_atom": -0.708, "energy_above_hull_meV_per_atom": 0, "cohesive_energy_eV_per_atom": 4.72, "band_gap_eV": 0.0, "states_at_fermi_level_per_eV_per_atom": 0.52, "unenhanced_sommerfeld_coefficient_mJ_per_K2_per_mol_of_atoms": 1.23, "density_g_per_cm3": 7.28, "volume_Å3_per_atom": 20.25, "magnetic_order": "none", "formation_energy_with_spin_orbit_eV_per_atom": -0.709, "band_gap_with_spin_orbit_eV": 0.0, "states_at_fermi_level_with_spin_orbit_per_eV_per_atom": 0.52, "dimensions_of_bonding": 3, "is_polar": false, "nearest_neighbours_Å": {"Ni–Sn": 2.58, "Y–Ni": 3.02}, "neighbours": {"Y": "6 Ni (1 at 3.02, 2 at 3.05 and 3 at 3.29 Å), 6 Sn (2 at 3.11, 2 at 3.19 and 2 at 3.20 Å) and 2 Y at 3.64 Å", "Ni": "4 Sn (2 at 2.58, 1 at 2.63 and 1 at 2.78 Å) and 6 Y (1 at 3.02, 2 at 3.05 and 3 at 3.29 Å)", "Sn": "4 Ni (2 at 2.58, 1 at 2.63 and 1 at 2.78 Å) and 6 Y (2 at 3.11, 2 at 3.19 and 2 at 3.20 Å)"}, "shortest_distances_of_other_pairs_Å": {"Sn–Sn": 3.76, "Ni–Ni": 3.82}, "lowest_mixture_of_other_formulas": [{"formula": "Y3Ni2Sn3", "space_group": "Cmcm", "share_of_atoms": 0.821, "formation_energy_eV_per_atom": -0.742, "structure_is_from": "Alexandria"}, {"formula": "YNi5Sn", "space_group": "P6_3/mmc", "share_of_atoms": 0.179, "formation_energy_eV_per_atom": -0.329, "structure_is_by_analogy": true}], "energy_above_that_mixture_meV_per_atom": -40}, "measured": ["Measured at an unlisted temperature: a = 7.126 Å, b = 4.439 Å and c = 7.674 Å (François et al., Journal of the Less-Common Metals 108, 45, 1985; COD 1523634). The relaxed volume is 0.1% larger. In the measured cell, the relaxed fractional coordinates put every atom within 0.02 Å of its measured place.", "The measured isomer shift of its Sn atoms is 1.82 mm/s, against CaSnO₃, at 78 K, by ¹¹⁹Sn Mössbauer spectroscopy, on a polycrystal (Höting et al., Dalton Transactions, 2014).", "The measured quadrupole splitting of its Sn atoms is 0.83 mm/s, at 78 K, by ¹¹⁹Sn Mössbauer spectroscopy, on a polycrystal (Höting et al., Dalton Transactions, 2014).", "Measured: volume 20.23 Å³/atom (diffraction).", "Measured: volume 20.30 Å³/atom (diffraction)."], "notes_on_the_results": {"notes": ["The formation energy is relative to hcp Y (ferromagnetic in r²SCAN, unlike the real metal; the moments lower it by about 40 meV per atom), ferromagnetic fcc Ni and grey Sn.", "Learned potentials relaxed some other structures of this formula and put them higher, and DFT didn't calculate them, so one may still be lower. The nearest is in space group P-62m, and is estimated to lie about 35 meV per atom higher.", "The relaxed crystal is itself among the listed phases, one from the Materials Project, and the Materials Project or the COD lists a sample in its space group.", "No lower state came from starting with parallel or opposed spins."]}, "run_times": {"relaxation_and_ground_state": ["r²SCAN single point, 8 runs (12 atoms): from 14 s (160 k-points, light settings) to 2.2 min (144 k-points, spin-polarised, light settings) on 4 vCPUs, summing to 9.8 min.", "r²SCAN single point, 4 runs: from 20 s (12 atoms, 144 k-points, spin-polarised, light settings) to 67 s (24 atoms, 80 k-points, spin-polarised, light settings) on 16 vCPUs, summing to 2.4 min.", "r²SCAN relaxation (12 atoms, 160 k-points, 6 steps): 31 s on 16 vCPUs (AMD EPYC).", "r²SCAN single point with band energies (12 atoms, 180 k-points, bands at 186 k-points): 21 s on 16 vCPUs (AMD EPYC).", "r²SCAN single point with density of states (12 atoms, 108 k-points, 864-point k-mesh for the density of states): 18 s on 16 vCPUs (Intel Xeon).", "r²SCAN+SOC single point with density of states (12 atoms, 108 k-points, 864-point k-mesh for the density of states): 2.5 min on 16 vCPUs (AMD EPYC).", "Together these used 2.3 vCPU-hours."]}}